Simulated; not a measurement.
{"formula": "LaVO3", "space_group": "Imma", "property": "electronic permittivity and Born charges", "method": {"name": "HSE06 perturbation theory, with the ions held, on the structure from r²SCAN+U (U = 1 eV on V), in its magnetic order", "program": "dft", "known_error": "In our tests of HSE06 on 15 magnetic insulators, beside four in which it gave no value or didn't finish, the electronic permittivity was typically 6% from the measured one, and no crystal's mean error was much over 10%, except in two compounds of Eu, whose values were 20 and 51% too high."}, "notes": ["The indices and the reflectance, at normal incidence, hold well below the gap and above the vibrations, and the polarisability is by Clausius and Mossotti's relation. A single permittivity is a mean over directions, and the single index and the reflectance follow from the mean electronic permittivity. The principal indices are listed lowest first, and the birefringence is their spread.", "Tensors have x along a and y in the plane of a and b, and a Born tensor is that of the atom at its site's listed position, with a row for each direction of the field. An element's sites are numbered in the structure's order.", "The remaining notes are on the crystal's structure and ground state.", "In our tests on oxides, the gap in r²SCAN with a U missed measured ones by 0.5 eV on average, and was about as often too wide as too narrow.", "r²SCAN+U can choose the wrong magnetic order, or give one to a crystal that really has none.", "With a U, an order of the d orbitals can distort a crystal far more than it really does."], "caution": "Some of these results are doubtful; see the notes after them.", "structure": {"cell": {"a": 5.458, "b": 7.947, "c": 5.582}, "sites": [["La", "4e", 0, 0.25, 0.4954], ["V", "4a", 0, 0, 0], ["O", "4e", 0, 0.25, 0.9188], ["O", "8g", 0.25, 0.0452, 0.25]], "relaxed_in": "r²SCAN+U (U = 1 eV on V)", "starting_structure": "a calculated one from the Open Quantum Materials Database"}, "values": {"electronic_permittivity": 5.15, "refractive_index": 2.27, "principal_refractive_indices": [2.187, 2.284, 2.334], "birefringence": 0.148, "reflectance_below_the_gap": 0.151, "electronic_polarisability_Å3_per_formula_unit": 8.39, "electronic_permittivity_tensor": [[5.21, 0, 0], [0, 4.78, 0], [0, 0, 5.45]], "born_charges_e": [{"site": "La", "mean": 4.28, "tensor": [[4.25, 0, 0], [0, 3.96, 0], [0, 0, 4.64]]}, {"site": "V", "mean": 3.63, "tensor": [[3.55, 0, 0], [0, 3.32, 0.31], [0, 0.31, 4.03]]}, {"site": "O1", "mean": -2.6, "tensor": [[-1.99, 0, 0], [0, -3.17, 0], [0, 0, -2.64]]}, {"site": "O2", "mean": -2.66, "tensor": [[-2.9, 0, -0.73], [0, -2.05, 0], [-0.62, 0, -3.02]]}]}, "ground_state": {"method": "r²SCAN+U", "program": "dft", "energy_above_hull_meV_per_atom": 0, "magnetic_order": "antiferromagnetic"}, "notes_on_the_results": {"notes": ["Where the gap without exact exchange is narrow or closed, as it is here, HSE06's electronic permittivity can be far off.", "The structure's stability wasn't tested in HSE06. In r²SCAN+U a vibration at Γ is imaginary, at 430i cm⁻¹.", "The remaining notes are on the crystal's structure and ground state.", "The crystal's relaxation began in space group R-3c with 10 atoms in the primitive cell, and didn't keep that symmetry.", "The lowest calculated mixture of competing phases rests on the fitted energy of V, with which that metal's compounds are usually off by 0.1 eV for each of its atoms, and seldom by over 0.3. Alloys and other metal-rich compounds of V are left out in r²SCAN+U, and one of them might lower the mixture."]}, "run_times": {"this_property": ["HSE06 single point (20 atoms, 36 k-points, spin-polarised): 4.6 min on 16 vCPUs (AMD EPYC).", "HSE06 DFPT permittivity and Born charges with their ground state (20 atoms, 36 k-points, spin-polarised): 18 min on 32 vCPUs (AMD EPYC).", "Together these used 11 vCPU-hours."]}}